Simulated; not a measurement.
{"formula": "ScHf4NbSi4", "space_group": "P4/m", "property": "magnetic moments under pressure", "method": {"name": "r²SCAN, from cells of slightly less and more volume with the shape and atoms relaxed, at 0 K", "program": "dft", "known_error": "In our tests of r²SCAN on three strongly magnetic metals, the net moment's fall with pressure was within 12% of the measured one in two of them, but three times too small in YFe₂, and in 29 crystals whose d ln m/d ln V was 1 or more, another meta-GGA found no magnetic order in half, and typically differed by a factor of two in the rest."}, "notes": ["The values leave out spin–orbit coupling."], "caution": "Some of these results are doubtful; see the notes after them.", "values": {"log_moment_slope_with_log_volume": null, "hydrostatic_bulk_modulus_GPa": 147}, "structure": {"cell": {"a": 6.917, "c": 3.702}, "sites": [["Sc", "1a", 0, 0, 0], ["Hf", "4k", 0.182, 0.3343, 0.5], ["Nb", "1c", 0.5, 0.5, 0], ["Si", "4j", 0.1241, 0.6241, 0]], "relaxed_in": "r²SCAN", "starting_structure": "a calculated one, made by putting other elements into a structure from the Materials Project or the Crystallography Open Database and relaxing it with the learned potential PET-OMat"}, "ground_state": {"method": "r²SCAN", "program": "dft", "energy_above_hull_meV_per_atom": 30, "magnetic_order": "ferromagnetic"}, "notes_on_the_results": {"notes": ["With 2% less and more volume (steps of 0.02 in ln V), and the shape and atoms relaxed, in the same magnetic order, the pressure changes by +3.06 and −2.83 GPa, which is a bulk modulus of 147 GPa. Each 1% of volume changes a by 0.30% and c by 0.40%.", "The integral of the spin density's size, which is 0.08 μB per atom, changes by −2.89% when squeezed and by +0.75% when stretched. Those make no single slope, as where the spin state changes. The squeezed side alone gives a d ln m/d ln V of 1.44 and the stretched side 0.37, and neither counts as a result.", "The remaining notes are on the crystal's structure and ground state.", "DFT often gives a metal weak moments that the real one lacks, so this one's may not be real."]}, "run_times": {"this_property": ["r²SCAN relaxation in a fixed cell, 5 runs (10 atoms, 450 k-points, spin-polarised): from 18 s (1 step) to 33 s (3 steps) on 16 vCPUs (AMD EPYC), summing to 2.2 min."]}}